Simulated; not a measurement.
{"material": "amorphous SiO₂/largely crystalline HfO₂ with an oxide layer of 50% Bi and 50% Rb", "family": "dipole layers between amorphous silica and largely crystalline hafnia", "design": {"dopant": "Rb", "codopant": "Bi", "share": 50}, "added_cations_1e14_per_cm2": {"Bi": 3.63, "Rb": 3.63}, "method": "Learned potentials made this structure. NEP89 quenched the two films, and PET-MAD relaxed them, and then, with every mass set to 25 u, melted the middle of the stack at 5000 K, held it at 3200 K for 4.5 ps, cooled it to 1400 K in 9 ps and then to 100 K, and relaxed it. r²SCAN at 500 eV (PAW, Γ point, dipole correction) then relaxed it for up to 12 steps, towards 0.12 eV/Å. Atoms tagged 0 stayed where the potentials put them, and those tagged 2 moved as one body. The undoped stacks' and crystalline oxides' values were calculated beforehand in the DFT code, with the same PAW files. A threshold shift is the vacuum step of a blank, which is the same stack with a layer of HfO₂, less this stack's.", "check_against_measurements": "This method missed its check: for six elements, differences between mean shifts were 0.32 V off, where 0.25 was allowed and predicting no change gives 0.44. That supports a large change's direction, and not its size. The other quantities are unchecked. No measured shift was compared for Bi. No measured shift was compared for Rb.", "limits": "There is no silicon channel, gate metal or fixed charge, and the layer was put at the interface by hand. The potentials have no explicit long-range electrostatics. PET-MAD's energies favour large dipoles more than r²SCAN's do, so it probably exaggerates differences between layers. The slab's free faces can set its gap. The melt's height is fixed by an assumed volume for each oxide, which the added thickness mostly repeats.", "note": "This is one small glass. Its step scatters from glass to glass by 0.6 to 1.2 V, depending on the layer, so only the mean of many is a prediction. A state's shares are as the DFT code divides it among the atoms, and another division would give other shares.", "zero_of_the_shifts": "The blank only adds HfO₂ to HfO₂, which should shift nothing, yet its vacuum step lies 0.26 ± 0.05 V from that of the stack with no layer, for an unknown cause. So the zero of these shifts is unsure by about that much, and those from the blank were mostly more negative than the measured ones.", "threshold_shift_of_all_cells_V": {"mean": -1.422, "standard_error": 0.084, "cells": 125, "mean_from_the_stack_with_no_layer": -1.171}, "r2SCAN": {"vacuum_step_hafnia_less_silica_eV": -0.43, "slab_gap_eV": 3.58, "highest_filled_state_shares": {"O": 0.8, "Si": 0.02, "Hf": 0.0, "Bi": 0.17, "Rb": 0.01}, "lowest_empty_state_shares": {"O": 0.43, "Si": 0.02, "Hf": 0.04, "Bi": 0.47, "Rb": 0.04}, "threshold_shift_V": -0.546, "largest_force_left_eV_per_angstrom": 0.625, "dopants": {"Bi": {"effective_coordination_number": 3.19, "oxygen_bond_angstrom": 2.155, "share_of_its_oxygens_on_Si": 0.5, "share_of_its_oxygens_on_Hf": 0.43}, "Rb": {"effective_coordination_number": 5.86, "oxygen_bond_angstrom": 3.03, "share_of_its_oxygens_on_Si": 0.62, "share_of_its_oxygens_on_Hf": 0.33}}, "Si_O_Si_bridges": 45, "oxygens_on_one_Si": 7, "O_O_bonds": 0}, "structure_from_the_learned_potentials": {"cell_angstrom": [10.5, 10.5, 30.0], "elements": "O O O O O O Si O Si Si Si O O O O O Si Si Si O O O O O O Si Si Si O O O Si O O O O Si O O O O Si O O O O Si Si O O Si Si O O Si O O O O O Si Si Si Si O O O Si O O O Si O O Hf O O Hf O Hf O O O Hf O Hf O O O O Hf O Hf Hf Hf Hf O O O O O O Hf O O O Hf O Hf O O O O Hf O O Hf Hf O O O Hf O O Hf O Hf O O O Hf Hf O O O Hf Hf O O O O Hf O O Bi O O Rb Bi Bi Rb O Rb O Rb O O O Bi O", "tags": "1011100110110100010100100110001000010111100100001000111100111110010101012111221222212211122121112112112221111211222212122112211221112212211122211111111111111111", "positions_angstrom": [[7.611, 0.334, 10.31], [5.072, 6.774, 6.665], [5.205, 6.27, 10.29], [8.649, 4.377, 11.812], [3.544, 9.932, 13.556], [7.881, 7.636, 6.328], [1.552, 8.604, 6.67], [7.212, 7.767, 11.073], [3.949, 5.262, 10.045], [4.148, 9.952, 6.503], [7.109, 0.895, 11.789], [2.825, 5.73, 11.094], [2.979, 3.093, 6.572], [3.404, 2.115, 12.684], [3.766, 5.393, 8.395], [9.77, 1.144, 8.76], [4.413, 2.364, 6.804], [6.639, 8.404, 12.457], [8.202, 1.289, 9.163], [4.25, 3.706, 10.608], [1.189, 4.68, 8.154], [5.832, 3.13, 6.496], [1.352, 0.284, 12.515], [2.469, 7.542, 7.535], [9.342, 5.638, 5.607], [1.526, 6.669, 11.781], [2.637, 0.837, 13.475], [9.357, 4.074, 6.053], [6.7, 7.83, 8.519], [0.802, 9.751, 7.534], [0.802, 6.605, 10.207], [0.252, 5.694, 9.015], [4.373, 0.968, 5.955], [9.897, 6.681, 8.014], [2.63, 5.498, 6.072], [7.509, 5.503, 9.651], [3.447, 0.871, 8.957], [8.202, 1.734, 12.629], [0.55, 9.923, 10.14], [5.848, 1.902, 11.708], [9.736, 3.245, 14.094], [7.42, 2.819, 6.776], [1.883, 1.278, 8.774], [2.689, 7.268, 13.054], [0.444, 3.66, 5.965], [4.423, 2.023, 8.392], [1.805, 4.212, 6.697], [0.62, 0.262, 8.773], [7.216, 4.039, 14.158], [3.784, 10.035, 8.095], [9.432, 7.019, 6.474], [6.34, 7.835, 6.942], [2.151, 1.387, 14.86], [9.906, 4.492, 9.695], [6.651, 6.859, 9.849], [2.836, 9.026, 11.206], [8.34, 2.939, 5.367], [7.462, 1.465, 7.709], [5.061, 8.068, 12.499], [3.793, 0.929, 10.514], [4.317, 2.231, 11.335], [8.398, 4.282, 10.214], [3.551, 8.577, 12.618], [3.541, 6.37, 7.12], [8.438, 3.956, 7.451], [7.307, 7.746, 13.754], [2.795, 9.296, 5.798], [8.116, 2.729, 13.983], [5.598, 9.187, 6.378], [0.605, 8.148, 12.099], [0.24, 7.899, 5.931], [1.278, 9.487, 11.493], [7.72, 3.079, 22.614], [3.658, 4.636, 17.314], [2.204, 6.585, 20.485], [1.087, 4.881, 20.731], [7.72, 10.08, 22.615], [3.882, 1.325, 23.112], [0.361, 4.49, 17.247], [1.216, 6.574, 24.207], [7.764, 1.327, 24.572], [10.248, 6.576, 22.813], [10.247, 3.076, 22.815], [7.325, 3.173, 20.442], [2.511, 4.825, 24.583], [1.217, 3.074, 24.207], [0.796, 9.92, 18.927], [8.769, 9.91, 18.943], [3.034, 2.432, 18.818], [7.764, 4.826, 24.57], [6.471, 3.074, 24.201], [3.628, 8.337, 21.016], [9.134, 4.825, 23.099], [2.059, 2.984, 20.554], [4.746, 5.003, 19.014], [7.45, 10.108, 20.468], [0.07, 1.325, 24.628], [3.623, 1.32, 21.008], [9.523, 7.43, 15.602], [5.324, 1.324, 24.633], [5.68, 3.076, 18.937], [6.023, 10.099, 18.875], [1.217, 10.074, 24.208], [0.07, 4.826, 24.629], [2.47, 6.578, 22.626], [6.277, 4.889, 20.616], [10.149, 4.914, 19.258], [8.819, 1.333, 20.816], [4.783, 1.268, 19.37], [10.246, 10.074, 22.816], [1.085, 1.165, 20.8], [3.566, 10.013, 19.012], [4.995, 10.074, 22.82], [6.47, 6.573, 24.201], [2.511, 1.328, 24.584], [5.323, 8.323, 24.632], [4.856, 8.368, 19.399], [9.134, 1.325, 23.1], [0.461, 2.991, 19.33], [2.469, 3.079, 22.624], [7.721, 6.578, 22.614], [7.432, 6.557, 20.464], [1.067, 8.301, 20.859], [2.512, 8.327, 24.581], [3.883, 8.324, 23.11], [8.852, 8.337, 21.001], [10.089, 8.28, 19.423], [5.324, 4.824, 24.632], [7.763, 8.326, 24.569], [3.513, 6.823, 18.964], [2.196, 10.008, 20.511], [10.144, 1.097, 19.225], [0.069, 8.323, 24.629], [4.995, 3.074, 22.82], [5.995, 6.672, 18.824], [6.471, 10.073, 24.202], [9.134, 8.324, 23.099], [0.71, 5.578, 12.743], [6.314, 1.345, 20.718], [6.342, 8.343, 20.761], [4.995, 6.574, 22.818], [3.882, 4.824, 23.111], [2.469, 10.081, 22.625], [3.581, 4.752, 20.699], [2.167, 3.173, 16.955], [8.813, 6.626, 19.005], [8.479, 3.482, 18.822], [4.774, 5.092, 13.568], [0.095, 3.638, 12.221], [8.882, 6.31, 14.088], [7.32, 9.444, 16.29], [7.946, 2.771, 9.852], [1.729, 6.87, 16.277], [8.83, 4.838, 20.959], [10.267, 10.46, 14.964], [7.959, 1.703, 15.241], [0.805, 6.673, 18.945], [6.797, 10.015, 12.564], [8.936, 3.242, 16.675], [9.993, 1.562, 17.265]]}, "structure_after_r2SCAN": {"cell_angstrom": [10.5, 10.5, 30.0], "elements": "O O O O O O Si O Si Si Si O O O O O Si Si Si O O O O O O Si Si Si O O O Si O O O O Si O O O O Si O O O O Si Si O O Si Si O O Si O O O O O Si Si Si Si O O O Si O O O Si O O Hf O O Hf O Hf O O O Hf O Hf O O O O Hf O Hf Hf Hf Hf O O O O O O Hf O O O Hf O Hf O O O O Hf O O Hf Hf O O O Hf O O Hf O Hf O O O Hf Hf O O O Hf Hf O O O O Hf O O Bi O O Rb Bi Bi Rb O Rb O Rb O O O Bi O", "tags": "1011100110110100010100100110001000010111100100001000111100111110010101012111221222212211122121112112112221111211222212122112211221112212211122211111111111111111", "positions_angstrom": [[7.612, 0.301, 10.274], [5.072, 6.774, 6.665], [5.19, 6.226, 10.302], [8.632, 4.347, 11.754], [3.579, 9.796, 13.544], [7.881, 7.636, 6.328], [1.552, 8.604, 6.67], [7.243, 7.687, 11.078], [3.956, 5.186, 10.052], [4.148, 9.952, 6.503], [7.169, 0.805, 11.793], [2.779, 5.579, 11.054], [2.979, 3.093, 6.572], [3.435, 1.98, 12.775], [3.766, 5.393, 8.395], [9.77, 1.144, 8.76], [4.413, 2.364, 6.804], [6.732, 8.295, 12.508], [8.202, 1.289, 9.163], [4.291, 3.626, 10.667], [1.189, 4.68, 8.154], [5.832, 3.13, 6.496], [1.408, 0.216, 12.495], [2.469, 7.542, 7.535], [9.342, 5.638, 5.607], [1.546, 6.609, 11.767], [2.643, 0.671, 13.537], [9.357, 4.074, 6.053], [6.7, 7.83, 8.519], [0.802, 9.751, 7.534], [0.826, 6.598, 10.187], [0.252, 5.694, 9.015], [4.373, 0.968, 5.955], [9.897, 6.681, 8.014], [2.63, 5.498, 6.072], [7.459, 5.472, 9.578], [3.447, 0.871, 8.957], [8.327, 1.658, 12.519], [0.611, 9.903, 10.128], [5.869, 1.79, 11.754], [9.982, 3.234, 13.9], [7.42, 2.819, 6.776], [1.883, 1.278, 8.774], [2.752, 7.137, 12.951], [0.444, 3.66, 5.965], [4.423, 2.023, 8.392], [1.805, 4.212, 6.697], [0.62, 0.262, 8.773], [7.442, 3.593, 14.379], [3.784, 10.035, 8.095], [9.432, 7.019, 6.474], [6.34, 7.835, 6.942], [2.132, 1.034, 14.982], [9.874, 4.5, 9.649], [6.63, 6.838, 9.846], [2.911, 8.953, 11.174], [8.34, 2.939, 5.367], [7.462, 1.465, 7.709], [5.135, 7.986, 12.53], [3.786, 0.891, 10.514], [4.329, 2.134, 11.402], [8.363, 4.278, 10.17], [3.613, 8.463, 12.591], [3.541, 6.37, 7.12], [8.438, 3.956, 7.451], [7.399, 7.585, 13.774], [2.795, 9.296, 5.798], [8.513, 2.447, 14.003], [5.598, 9.187, 6.378], [0.676, 8.11, 12.089], [0.24, 7.899, 5.931], [1.354, 9.434, 11.467], [6.881, 1.324, 22.903], [2.758, 2.922, 17.692], [1.373, 4.83, 20.784], [0.273, 3.069, 21.002], [6.88, 8.325, 22.903], [3.042, -0.43, 23.4], [-1.02, 2.873, 17.443], [0.377, 4.819, 24.495], [6.924, -0.428, 24.86], [9.409, 4.821, 23.101], [9.408, 1.321, 23.103], [6.507, 1.386, 20.794], [1.672, 3.07, 24.871], [0.377, 1.319, 24.496], [-0.04, 8.273, 19.215], [7.978, 8.216, 19.269], [2.396, 0.618, 19.036], [6.924, 3.071, 24.858], [5.632, 1.318, 24.49], [2.787, 6.593, 21.298], [8.294, 3.07, 23.388], [1.361, 1.241, 20.773], [3.981, 3.246, 19.355], [6.65, 8.345, 20.781], [-0.769, -0.43, 24.916], [2.804, -0.43, 21.283], [9.28, 6.446, 15.869], [4.485, -0.431, 24.921], [4.974, 1.322, 19.229], [5.24, 8.331, 19.163], [0.378, 8.318, 24.496], [-0.77, 3.071, 24.917], [1.631, 4.823, 22.914], [5.474, 3.143, 20.907], [9.31, 3.151, 19.556], [8.021, -0.464, 21.165], [4.024, -0.506, 19.655], [9.407, 8.319, 23.104], [0.24, -0.461, 21.011], [2.762, 8.257, 19.309], [4.155, 8.319, 23.108], [5.631, 4.818, 24.489], [1.672, -0.427, 24.872], [4.484, 6.568, 24.921], [4.041, 6.613, 19.714], [8.294, -0.43, 23.388], [0.006, 1.316, 19.22], [1.629, 1.324, 22.912], [6.882, 4.823, 22.903], [6.628, 4.814, 20.752], [0.253, 6.578, 21.109], [1.672, 6.572, 24.87], [3.044, 6.569, 23.398], [8.038, 6.588, 21.27], [9.299, 6.575, 19.696], [4.484, 3.069, 24.921], [6.924, 6.571, 24.857], [2.718, 5.049, 19.296], [1.351, 8.325, 20.776], [9.258, -0.497, 19.475], [-0.77, 6.568, 24.918], [4.155, 1.319, 23.108], [5.196, 4.91, 19.118], [5.631, 8.318, 24.49], [8.295, 6.569, 23.387], [0.686, 5.514, 12.667], [5.496, -0.431, 21.05], [5.515, 6.587, 21.069], [4.156, 4.818, 23.106], [3.042, 3.069, 23.399], [1.629, 8.326, 22.914], [2.786, 2.977, 21.001], [1.332, 1.473, 17.308], [8.004, 4.887, 19.285], [7.905, 1.398, 19.359], [5.067, 4.883, 13.509], [0.169, 3.622, 11.984], [8.694, 5.719, 14.099], [7.071, 8.162, 16.739], [7.92, 2.768, 9.818], [1.011, 5.074, 16.71], [8.001, 3.124, 21.236], [10.096, 9.352, 14.757], [8.621, 1.203, 15.011], [-0.006, 4.9, 19.245], [6.9, 9.914, 12.562], [7.919, 1.582, 16.998], [8.903, -0.221, 17.455]]}, "run_times": ["melt and quench of 2 cells with the learned potential PET-MAD, 64 runs (160 atoms): 1,852 to 6,949 s each on 4 vCPUs (AMD EPYC, Intel Xeon).", "r²SCAN relaxation, 125 runs (160 atoms): 99 to 931 s each on 16 vCPUs (AMD EPYC, Intel Xeon).", "HSE06 single point, 3 runs (160 atoms): 389 to 431 s each on 16 vCPUs (AMD EPYC)."]}